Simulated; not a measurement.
{"material": "amorphous Zn₆₅In₃₀Ga₅ oxide", "nominal_atomic_percent": {"Ga": 2.3, "In": 13.79, "O": 54.02, "Zn": 29.89}, "how_its_cells_were_made": "The learned potential PET-MAD-S 1.6 cooled 6 melts of about 99 atoms (starting temperature 2900 to 3200 K) at 63 to 71 K/ps, with its pressure corrected to DFT's, to 45% of their starting temperature, and then to 300 K in a few ps. VASP, in r²SCAN+rVV10 without spin, then relaxed each glass's atoms and volume at 0 K. Springs kept the hot anions from pairing. So fast a quench leaves more disorder than a real glass has, and the composition may really crystallise or unmix.", "cell": "Number 2 of 6. One cell's values scatter about the glass's.", "atoms_in_the_cell": {"Ga": 2, "In": 14, "O": 54, "Zn": 30}, "structure": {"method": "A learned potential's quench, last relaxed in r²SCAN+rVV10 by our DFT code.", "cubic_cell_side_angstrom": 10.797, "positions_angstrom": {"Ga": [[9.82, 1.38, 10.55], [7.12, 8.7, 10.15]], "In": [[6.78, 5.49, 4.28], [8.39, 10.73, 7.82], [2.17, 7.06, 9.14], [0.06, 1.82, 7.28], [4.18, 0.58, 3.27], [10.57, 5.23, 9.9], [8.92, 7.66, 7.18], [3.47, 6.45, 6.36], [9.71, 7.01, 4.05], [1.68, 3.31, 1.61], [3.08, 2.04, 6.68], [8.24, 2.19, 5.58], [4.05, 9.21, 0.76], [7.31, 7.51, 1.91]], "O": [[5.47, 10.17, 4.46], [5.85, 4.12, 2.85], [5.99, 6.08, 0.52], [9.56, 0.56, 6.08], [0.65, 5.13, 1.12], [1.78, 1.32, 8.23], [3.05, 4.54, 2.81], [8.17, 6.43, 5.64], [7.36, 7.32, 8.85], [3.4, 9.44, 2.72], [6.15, 9.13, 0.98], [0.42, 7.31, 10.2], [4.74, 8.1, 6.18], [9.85, 3.45, 6.36], [8.51, 8.79, 3.4], [4.01, 6.06, 8.5], [1.3, 2.14, 5.48], [10.51, 3.17, 2.83], [4.38, 3.16, 7.87], [2.44, 1.56, 2.6], [4.17, 0.21, 7.18], [2.16, 8.09, 7.37], [8.46, 1.57, 0.96], [8.84, 4.68, 10.8], [1.86, 10.05, 5.26], [6.09, 7.38, 3.59], [0.39, 7.97, 2.59], [8.4, 5.86, 2.79], [7.44, 9.18, 6.61], [2.79, 7.27, 4.43], [7.88, 1.48, 3.73], [5.47, 1.24, 1.76], [10.55, 0.0, 3.18], [3.1, 7.4, 0.27], [3.54, 3.65, 0.22], [3.36, 0.11, 10.56], [7.14, 3.9, 5.62], [1.51, 4.99, 8.81], [4.91, 5.24, 5.36], [9.42, 1.59, 8.77], [7.73, 10.33, 9.71], [2.28, 4.76, 6.06], [9.88, 5.86, 7.86], [10.23, 8.37, 5.55], [10.02, 9.26, 8.1], [6.99, 4.36, 8.33], [4.38, 1.99, 4.93], [10.71, 10.5, 0.11], [5.7, 1.37, 9.85], [6.96, 1.36, 7.06], [5.18, 8.82, 9.34], [8.68, 8.28, 0.5], [0.61, 2.35, 0.02], [0.19, 5.5, 4.65]], "Zn": [[10.01, 9.43, 1.81], [10.12, 8.89, 9.99], [0.7, 9.21, 6.73], [1.59, 0.76, 10.14], [3.27, 4.18, 9.11], [9.58, 4.62, 1.82], [5.6, 4.33, 6.88], [3.36, 9.46, 6.42], [6.37, 2.54, 8.57], [9.57, 10.02, 4.66], [5.98, 8.23, 7.59], [6.7, 2.45, 2.65], [0.17, 3.55, 4.66], [0.59, 5.2, 6.81], [7.34, 5.45, 9.91], [4.9, 6.88, 9.97], [6.98, 8.93, 4.67], [2.02, 5.55, 4.06], [6.88, 0.53, 0.43], [9.48, 1.52, 2.62], [4.29, 1.89, 0.31], [4.64, 10.76, 9.0], [4.45, 8.26, 4.04], [8.42, 4.8, 6.94], [4.65, 4.81, 1.44], [4.26, 3.77, 4.16], [1.32, 0.82, 4.02], [1.29, 6.97, 1.21], [5.64, 0.59, 5.92], [1.71, 8.77, 3.76]]}}, "density": {"method": "The volume that VASP's r²SCAN+rVV10 gave after the learned potential's quench.", "known_error": "It was 4% from the measured density (root mean square) in 45 oxide glasses and dense films.", "g_per_cm3": 6.03}, "thermal_conductivity": {"method": "Calculated by the harmonic theory of Allen and Feldman, in r²SCAN+rVV10 without spin, by our plane-wave PAW DFT code. That relaxed the cell's atoms again at its volume, to 0.003 eV/Å, and found its force constants by perturbation theory, at 500 eV and Γ. They were interpolated to 4×4×4 wavevectors, with the long-ranged forces of the Born charges. A mode's diffusivity sums its couplings to the others by the heat flux, and we gave that sum's delta function a Gaussian's standard deviation of 0.95 meV, which is four spacings of the lower half of the modes. The modes have Bose–Einstein statistics, and the structure is frozen at every temperature. Anharmonicity, the long free paths of sound waves, any electrons' heat and a film's interfaces are left out.", "known_error": "It usually reads low, and it failed its check on films. For about 55 bulk oxide glasses at room temperature, it gave a median 0.8 of the measured value, and 0.65 to 1.1 for eight in ten. About a quarter of those were measured as diffusivities, which we multiplied by our own heat capacities. For 19 oxide and nitride films the median was 0.8 too, but that range was 0.5 to 1.6, and it predicted the changes between one laboratory's films no better than assuming none. In–Zn and In–Ga–Zn oxides read 0.45 to 0.75, and no oxide of Hf or Zr could be checked. Other temperatures are nearly unchecked, and the cold values can be much lower still, as Si₃N₄'s was at 100 K.", "at_300_k_w_per_m_k": 0.769, "along_x_y_and_z_at_300_k_w_per_m_k": [0.786, 0.707, 0.814], "by_temperature_w_per_m_k": {"100 K": 0.456, "150 K": 0.586, "200 K": 0.673, "250 K": 0.73, "300 K": 0.769, "400 K": 0.815, "500 K": 0.839, "600 K": 0.853}}, "dielectric_response": {"method": "Perturbation theory in r²SCAN+rVV10 by our DFT code, on a shifted 2×2×2 mesh, with the ions' part from the harmonic modes at Γ. One soft mode can dominate that part in a cell.", "known_error": "These weren't themselves checked against measurements. In 356 oxide cells both constants were a median 2% above those of a method in VASP, whose static constant erred by about 25% against measured oxides. That one was 1.6 to 1.8 times too high for five of nine films with much La or Zr, and only 0.4 to 0.6 of the four highest measured constants, those of Nb₂O₅, SrTa₂O₆, LaLuO₃ and a bismuth borate.", "electronic_dielectric_constant": 4.34, "static_dielectric_constant": 12.8, "mean_born_charges_e": {"Ga": 2.83, "In": 3.14, "O": -2.1, "Zn": 2.12}}, "run_times": ["r²SCAN+rVV10 relaxation, perturbation theory with a field and Allen–Feldman sums in our DFT code (100 atoms): 661 s on 16 vCPUs (AMD EPYC)."]}